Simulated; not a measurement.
{"formula": "LuPtAl", "space_group": "Pnma", "property": "plasma frequency and Fermi velocity", "method": {"name": "r²SCAN", "program": "The DFT code and BoltzTraP2 26.3.1", "known_error": "In our tests on 28 metals, its plasma frequencies missed the measured ones by 13% in the median and were mostly too high, most of all in the magnets Fe and FeSn, at 1.7 and 2.6 times the measured."}, "notes": ["BoltzTraP2 interpolated the bands from 415 irreducible k-points. The sums over the Fermi surface are at 300 K, without spin–orbit coupling. The plasma frequency is Drude's, unscreened. All electrons are taken to have one mean free path λ, which isn't calculated. Correlations that make electrons heavier are left out."], "caution": "The crystal's structure or ground state is in some doubt; see the notes after the results.", "structure": {"cell": {"a": 6.728, "b": 4.354, "c": 7.661}, "sites": [["Lu", "4c", 0.0275, 0.25, 0.1814], ["Pt", "4c", 0.2692, 0.25, 0.8819], ["Al", "4c", 0.1454, 0.25, 0.5626]], "relaxed_in": "r²SCAN", "starting_structure": "a calculated one from the Materials Project"}, "values": {"plasma_frequency_eV": 3.91, "rms_fermi_velocity_1e5_m_per_s": 5.33, "resistivity_times_mean_free_path_1e-16_ohm_m2": 18.5, "lowest_plasma_frequency_eV": 3.17, "highest_plasma_frequency_eV": 4.26, "resistivity_times_mean_free_path_along_best_axis_1e-16_ohm_m2": 15.8, "resistivity_times_mean_free_path_along_worst_axis_1e-16_ohm_m2": 25.2}, "ground_state": {"method": "r²SCAN", "program": "dft", "energy_above_hull_meV_per_atom": 0, "magnetic_order": "none"}, "notes_on_the_results": {"notes": ["The plasma frequency is 4.26 eV along a, 4.21 along b and 3.17 along c, with a root mean square of 3.91. On their own k-mesh, these sums have 0.39 states per eV and atom at the Fermi level.", "The resistivity times λ is 15.8 × 10⁻¹⁶ Ω m² along b, 17.0 along a and 25.2 along c, with a harmonic mean of 18.5.", "The remaining notes are on the crystal's structure and ground state.", "Learned potentials relaxed some other structures of this formula and put them higher, and DFT didn't calculate them, so one may still be lower."]}, "run_times": {"this_property": ["r²SCAN single point with band energies, 5 runs (12 atoms, 210 k-points): from 11 s (bands at 69 k-points) to 26 s (bands at 320 k-points) on 16 vCPUs (AMD EPYC), summing to 98 s.", "BoltzTraP2, band interpolation and Boltzmann transport, 3 runs (12 atoms, 8 bands): from 5 s (69 irreducible k-points) to 7 s (415 irreducible k-points) on 4 vCPUs (AMD EPYC), summing to 18 s.", "Together these used 27 vCPU-minutes."]}}